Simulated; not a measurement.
{"formula": "BaI2·2H2O", "space_group": "C2/c", "property": "refractive index and optical absorption", "method": {"name": "r²SCAN by independent particles, moved to HSE06's gap, without excitons, local fields, phonons or spin–orbit coupling", "program": "dft", "known_error": "In our tests on 54 crystals with direct gaps over 1.2 eV, it missed the refractive index measured below the gap by 3% on average, while Abbe numbers were about a quarter too high, and absorption near the edge was often only half the measured."}, "notes": ["If p, d or f levels of I form a band edge, spin–orbit coupling mixes them, which can shrink the spread between polarisations.", "The remaining notes are on the crystal's structure and ground state.", "The gap in r²SCAN is typically 20 to 30% too narrow, by our tests.", "With spin–orbit coupling a gap in r²SCAN is usually too narrow, so it needn't be nearer the real one than the gap without."], "caution": "Some of these results are doubtful; see the notes after them.", "values": {"refractive_index_at_long_wavelengths": 1.88, "electronic_permittivity": 3.54, "refractive_index_at_589_nm": 1.93, "refractive_index_at_589_nm_by_polarisation": {"along c": 1.91, "along b": 1.93, "perpendicular to the bc plane": 1.95}, "birefringence_at_long_wavelengths": 0.04, "birefringence_at_589_nm": 0.041, "abbe_number": 26, "onset_of_direct_absorption_at_1_per_μm_eV": 4.94, "onset_above_band_gap_eV": 0.12, "onset_of_direct_absorption_at_10_per_μm_eV": 5.49, "direct_absorption_at_589_nm_per_μm": 0, "efficiency_of_an_ideal_solar_cell_0.5_μm_thick_by_direct_absorption_percent": 0.0}, "structure": {"cell": {"a": 11.163, "b": 7.622, "c": 8.667, "beta": 112.94}, "sites": [["Ba", "4e", 0, 0.0969, 0.25], ["O", "8f", 0.0061, 0.2178, 0.9424], ["H", "8f", 0.0684, 0.2913, 0.6219], ["H", "8f", 0.0811, 0.2908, 0.9543], ["I", "8f", 0.2107, 0.4804, 0.3494]], "relaxed_in": "r²SCAN", "starting_structure": "a calculated one from the Materials Project"}, "ground_state": {"method": "r²SCAN", "program": "dft", "energy_above_hull_meV_per_atom": 0, "magnetic_order": "none"}, "notes_on_the_results": {"notes": ["Every transition is moved up by 0.37 eV, which makes the least direct gap 4.84 eV, as in HSE06. The band gap in HSE06 is 4.81 eV, and without phonons nothing is absorbed between the two.", "The transition across r²SCAN's least direct gap, at Γ, is allowed: its Kane energy 2|p|²/m is 3.53 eV, as a mean over polarisations.", "Some polarisation reaches 1 per μm at 4.85 eV, and at 5.43 eV all of them do, a spread of 0.57 eV. The first polarisation lies along c and the last perpendicular to the bc plane, 89° apart.", "Up to 12 eV, the mean ε₂, smoothed, has a peak of 7.2 at 6.8 eV.", "Spin–orbit coupling, which is left out, narrows the least direct gap by 0.27 eV, and may move the onsets by as much.", "The onsets share the error of HSE06's gap. In our tests on crystals other than halides to which it gave 4 to 6 eV, HSE06 missed 14 measured band gaps by 0.4 eV on average, nearly always too narrow, and 28 edges of absorption by as much, either way."]}, "run_times": {"this_property": ["HSE06 single point with band energies (18 atoms, 18 k-points, bands at 6 k-points): 21 s on 16 vCPUs (AMD EPYC).", "r²SCAN single point with independent-particle optics, 2 runs (18 atoms, 48 k-points): 20 s (1 k-point for the optics, 46 empty bands) and 7.4 min (77 empty bands) on 4 vCPUs (AMD EPYC).", "Together these used 37 vCPU-minutes."]}}